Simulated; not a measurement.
{"formula": "CaRh2GaGe", "space_group": "P4/nmm", "property": "relaxed structure and formation energy", "method": {"name": "r²SCAN", "program": "dft", "known_error": "On alloys and other crystals with few anions or none in our tests, it missed measured formation enthalpies by 0.05 eV per atom and volumes by 1.5% on average. Its competing phases and elements may have used any of our builds. Put on one zero, their energies agreed within 0.13 meV per atom in nine of ten, but about one magnetic run in fifty ended in another state."}, "notes": ["A learned potential took the relaxation's first steps, and DFT finished it. No distortion of lower symmetry was looked for, except any that an order of spins or orbitals brings, so the crystal may be unstable against one.", "The hull is built from a list of measured and predicted phases of these elements, in the same method. Most of those were relaxed by a learned potential and then loosely by DFT, which in a few left the potential's cell as it was.", "In our tests the cohesive energies of 22 transition metals missed by 0.4 eV per atom on average, and a compound carries its elements' errors in proportion.", "The states at the Fermi level are averaged over about 0.1 eV.", "A label such as Rh1 counts that element's sites, in the structure's order.", "The formation energy is relative to fcc Ca, fcc Rh, α-Ga and diamond Ge."], "values": {"formation_energy_eV_per_atom": -0.825, "energy_above_hull_meV_per_atom": 0, "cohesive_energy_eV_per_atom": 4.76, "band_gap_eV": 0.0, "states_at_fermi_level_per_eV_per_atom": 0.39, "unenhanced_sommerfeld_coefficient_mJ_per_K2_per_mol_of_atoms": 0.92, "density_g_per_cm3": 7.25, "volume_Å3_per_atom": 17.78, "magnetic_order": "none", "dimensions_of_bonding": 3, "is_polar": false, "nearest_neighbours_Å": {"Rh–Ge": 2.43, "Rh–Ga": 2.5, "Ca–Rh": 3.18}, "neighbours": {"Ca": "8 Rh (4 at 3.18 and 4 at 3.28 Å), 4 Ge at 3.21 Å and 4 Ga at 3.31 Å [1 more Ge at 3.82 Å]", "Rh1": "4 Ge at 2.45 Å, 4 Rh at 2.95 Å and 4 Ca at 3.28 Å", "Rh2": "1 Ge at 2.43 Å, 4 Ga at 2.50 Å and 4 Ca at 3.18 Å", "Ga": "4 Rh at 2.50 Å, 4 Ga at 2.95 Å and 4 Ca at 3.31 Å [distorted cuboctahedron]", "Ge": "5 Rh (1 at 2.43 and 4 at 2.45 Å) and 4 Ca at 3.21 Å [1 more Ca at 3.82 Å]"}, "shortest_distances_of_other_pairs_Å": {"Ge–Ge": 3.92}, "lowest_mixture_of_other_formulas": [{"formula": "CaRh2Ga2", "space_group": "I4/mmm", "share_of_atoms": 0.5, "formation_energy_eV_per_atom": -0.777, "structure_is_from": "OQMD"}, {"formula": "CaRh2Ge2", "space_group": "I4/mmm", "share_of_atoms": 0.5, "formation_energy_eV_per_atom": -0.867, "structure_is_from": "the Materials Project"}], "energy_above_that_mixture_meV_per_atom": -4}, "structure": {"origin_choice": 2, "cell": {"a": 4.175, "c": 10.201}, "sites": [["Ca", "2c", 0.25, 0.25, 0.2484], ["Rh", "2a", 0.75, 0.25, 0], ["Rh", "2c", 0.25, 0.25, 0.6352], ["Ga", "2b", 0.75, 0.25, 0.5], ["Ge", "2c", 0.25, 0.25, 0.8739]], "relaxed_in": "r²SCAN", "before_relaxation": {"source": "a calculated one from the Open Quantum Materials Database", "space_group": "P4/nmm", "origin_choice": 2, "cell": {"a": 4.196, "c": 10.354}, "sites": [["Ca", "2c", 0.25, 0.25, 0.2483], ["Rh", "2a", 0.75, 0.25, 0], ["Rh", "2c", 0.25, 0.25, 0.6362], ["Ga", "2b", 0.75, 0.25, 0.5], ["Ge", "2c", 0.25, 0.25, 0.8736]]}}, "notes_on_the_results": {"notes": ["Another structure of this formula, one from OQMD in space group I4mm, lies 5 meV per atom below the crystal, which counts as a tie, and has nearly the same volume.", "No lower state came from starting with parallel spins."]}, "run_times": {"relaxation_and_ground_state": ["The learned potential PET-MAD, first guess at the structure, which DFT may not use (10 atoms): 10 s on 4 vCPUs (AMD EPYC).", "r²SCAN single point, 5 runs (10 atoms): from 8 s to 13 s (both of those: 196 k-points, spin-polarised, light settings) on 4 vCPUs (AMD EPYC), summing to 51 s.", "r²SCAN relaxation (10 atoms, 256 k-points, 6 steps): 10 s on 16 vCPUs (AMD EPYC).", "r²SCAN single point with band energies (10 atoms, 256 k-points, bands at 126 k-points): 12 s on 16 vCPUs (AMD EPYC).", "Together these used 9.9 vCPU-minutes."]}}